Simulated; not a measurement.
{"series": "Capture at the (-2/-3) level of C_Si in α-quartz SiO₂, alone and with a neighbouring defect", "what_changes": "the neighbour", "about": "These values are gathered from the members' own records, and the series may have further members that aren't given here. A pair of members is compared in the methods that have both. The methods disagree on it if two put it in opposite orders, each by more than any stated margin, and it's otherwise too close to tell if one is within that margin. Signs are counted likewise. A percentage is null where the mean size is within the margin. Agreement between methods doesn't show that they're right.", "quantities": [{"quantity": "the level above the valence band, in eV", "methods_and_checks": ["DFT, in supercells of 120 to 224 sites, with the screened hybrid HSE06, r²SCAN with 1/ε∞ of exact exchange (DD-r²SCAN), the middle-range hybrid HISS and plain r²SCAN. Each has its own band edges and its own curves, along the line between the two charges' minima. A small v is a vacancy. HSE06's levels passed their lab check, missing 55 measured ones, mostly in Si, Ge and GaN, by 0.13 eV on average (10% of the gap), while HISS's and r²SCAN's failed it. HSE06's differences within a host missed by 0.14 eV, nearly their own mean size, its only three in oxides were about 0.4 eV too shallow, and no gate oxide or silicon nitride was checked."], "members": [{"member": "C_Si–v_Si", "note": "Its own record has further notes.", "HSE06": 5.55, "r²SCAN": 4.37}, {"member": "C_Si–Cu_i", "note": "Its own record has further notes. It's outside the gap in r²SCAN. The search for starts, in HSE06 or r²SCAN, met a state well under its own lowest C_Si–Cu_i(-2), at this charge or another, in which the host had rearranged further or another defect had formed. That state wasn't taken as a start. The search for starts, in HSE06 or r²SCAN, met a state well under its own lowest C_Si–Cu_i(-3), at this charge or another, in which the host had rearranged further or another defect had formed. That state wasn't taken as a start.", "HSE06": 7.72, "DD-r²SCAN": 9.76, "r²SCAN": 6.8}], "agreement": {"margin": 0.03, "all methods": {"on_each_member's_sign": {"agree": 2, "disagree": 0}, "on_each_pair's_order": {"agree": 1, "disagree": 0}}, "r²SCAN against HSE06": {"on_each_member's_sign": {"agree": 2, "disagree": 0}, "on_each_pair's_order": {"agree": 1, "disagree": 0}, "mean_difference": -1.05, "mean_absolute_difference_as_percent_of_the_mean_size": 15.8, "mean_absolute_difference_in_changes_between_members_as_percent_of_their_mean_size": 12.0}}}, {"quantity": "the mean of the two charges' relaxation energies, in eV", "methods_and_checks": ["DFT, in supercells of 120 to 224 sites, with the screened hybrid HSE06, r²SCAN with 1/ε∞ of exact exchange (DD-r²SCAN), the middle-range hybrid HISS and plain r²SCAN. Each has its own band edges and its own curves, along the line between the two charges' minima. A small v is a vacancy. These missed their lab check: 20 in HSE06, mostly in GaN, were too large by 0.17 eV on average (53% of their mean), as an offset and not a factor, though changes within a host were good to 28%."], "members": [{"member": "C_Si–v_Si", "note": "Its own record has further notes. HSE06's and r²SCAN's rest on an extended curve.", "HSE06": 3.65, "r²SCAN": 3.08}, {"member": "C_Si–Cu_i", "note": "Its own record has further notes.", "HSE06": 1.08, "DD-r²SCAN": 1.11, "r²SCAN": 1.08}], "agreement": {"margin": 0.03, "all methods": {"on_each_member's_sign": {"agree": 2, "disagree": 0}, "on_each_pair's_order": {"agree": 1, "disagree": 0}}, "r²SCAN against HSE06": {"on_each_member's_sign": {"agree": 2, "disagree": 0}, "on_each_pair's_order": {"agree": 1, "disagree": 0}, "mean_difference": -0.285, "mean_absolute_difference_as_percent_of_the_mean_size": 12.1, "mean_absolute_difference_in_changes_between_members_as_percent_of_their_mean_size": 22.2}}}, {"quantity": "the classical barrier to capturing an electron, in eV, where the level is in the gap and the curves give one under 2.5", "methods_and_checks": ["DFT, in supercells of 120 to 224 sites, with the screened hybrid HSE06, r²SCAN with 1/ε∞ of exact exchange (DD-r²SCAN), the middle-range hybrid HISS and plain r²SCAN. Each has its own band edges and its own curves, along the line between the two charges' minima. A small v is a vacancy. These missed their lab check: half of 16 in HSE06 were 0.12 to 2.3 eV where the measured activation energy is under 0.09, so a high one doesn't show that the real capture is slow."], "members": [{"member": "C_Si–v_Si", "note": "Its own record has further notes."}, {"member": "C_Si–Cu_i", "note": "Its own record has further notes.", "DD-r²SCAN": 0.02}]}]}